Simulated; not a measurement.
{"formula": "ZrFe4Pt", "space_group": "F-43m", "property": "Bader charges", "method": {"name": "r²SCAN, with Bader's analysis of the density", "program": "our DFT code", "known_error": "In our tests on over 100 crystals, our DFT code's and VASP's mean charges of an element differed by 0.01 e in the median, and by about 0.3 e at most, in perchlorates, where our DFT code's match a calculation with all the electrons."}, "notes": ["A Bader charge is not an oxidation state: in a salt it's usually smaller, and in an alloy it also counts how the atoms share the space.", "Our own script averages the atoms' charges, and gives any maximum of the density on a bond between two like atoms of a non-metal or metalloid to those atoms.", "Electrons between the atoms, as in an electride, count as an atom's unless the density has a maximum there.", "The values leave out spin–orbit coupling.", "The remaining notes are on the crystal's structure and ground state.", "r²SCAN puts the magnetic metals Cr, Fe and Co too low in energy beside many of their compounds, so one that has been made can seem unstable, most of all where that element is among its competing phases.", "r²SCAN can give a metal moments that are too large, or that the real one lacks, and can choose the wrong order."], "structure": {"cell": {"a": 6.919}, "sites": [["Zr", "4a", 0, 0, 0], ["Fe", "16e", 0.6246, 0.6246, 0.6246], ["Pt", "4c", 0.25, 0.25, 0.25]], "relaxed_in": "r²SCAN", "starting_structure": "a calculated one from the Alexandria database"}, "values": {"mean_charges_e": {"Zr": 1.64, "Fe": -0.1, "Pt": -1.25}, "mean_basin_volumes_Å3": {"Zr": 12.9, "Fe": 12.2, "Pt": 21.0}}, "ground_state": {"method": "r²SCAN", "program": "our DFT code", "energy_above_hull_meV_per_atom": 116, "magnetic_order": "ferromagnetic"}, "run_times": {"this_property": ["Our DFT code, r²SCAN single point with Bader charges (6 atoms, 10×10×10 k-mesh, spin-polarised): 41 s on 4 vCPUs (AMD EPYC)."]}}